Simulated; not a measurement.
{"formula": "BiAlRuO6", "space_group": "P4_2nm", "property": "magnetic ordering temperature, exchange couplings and magnons", "method": {"name": "r²SCAN fit to collinear orders' energies, with a classical Monte Carlo", "program": "The DFT code and UppASD 6.0.2", "known_error": "On insulators in our tests, it came within a quarter of the measured ordering temperature for 8 of 17, and was mostly too high."}, "notes": ["The couplings are from the energies of collinear orders, with the relaxed crystal held. 14 runs were made, in cells of up to 36 atoms. The k-meshes have 50 to 100 points.", "The magnons are from linear spin-wave theory without anisotropy.", "The Curie–Weiss temperature is much rougher than an ordering temperature, and can have the wrong sign where couplings compete.", "A coupling's neighbours are the number of such pairs that an atom of its first site has, on average.", "With the same couplings, quantum spins S would have mean-field and Curie–Weiss temperatures (S + 1)/S times as large as these classical ones.", "The values leave out spin–orbit coupling.", "The remaining notes are on the crystal's structure and ground state.", "The magnetic orders were compared without spin–orbit coupling, which is strong on Ru, and can change which is lowest.", "r²SCAN can choose the wrong magnetic order, or give one to a crystal that really has none."], "caution": "The crystal's structure or ground state is in some doubt; see the notes after the results.", "structure": {"cell": {"a": 4.628, "c": 9.343}, "sites": [["Bi", "2a", 0, 0, 0], ["Al", "2a", 0, 0, 0.3321], ["Ru", "2a", 0, 0, 0.6661], ["O", "4c", 0.177, 0.177, 0.4933], ["O", "4c", 0.1995, 0.1995, 0.1801], ["O", "4c", 0.2031, 0.2031, 0.82]], "relaxed_in": "r²SCAN", "starting_structure": "a calculated one from the Alexandria database"}, "values": {"neel_temperature_K": 65, "mean_field_temperature_K": 90, "curie_weiss_temperature_K": -44, "model_keeps_the_order": true, "magnon_bandwidth_meV": 39, "fastest_magnon_speed_km_per_s": 13, "slowest_magnon_speed_km_per_s": 6.1, "mean_spins_with_what_they_induce_μB": {"Ru": 2.0}, "chief_couplings": [{"pair": "Ru–Ru", "distance_Å": 4.63, "neighbours": 4, "spins": "opposed", "J_meV": -2.12}, {"pair": "Ru–Ru", "distance_Å": 5.7, "neighbours": 4, "spins": "parallel", "J_meV": 2.68}, {"pair": "Ru–Ru", "distance_Å": 5.7, "neighbours": 4, "spins": "opposed", "J_meV": -2.23}, {"pair": "Ru–Ru", "distance_Å": 6.55, "neighbours": 2, "spins": "parallel", "J_meV": -2.38}]}, "ground_state": {"method": "r²SCAN", "program": "dft", "energy_above_hull_meV_per_atom": 53, "magnetic_order": "antiferromagnetic"}, "notes_on_the_results": {"notes": ["They are fitted to E = −Σ J e·e over pairs of unit vectors, so a positive J favours parallel spins. There are 5 couplings, out to 9.3 Å, which take in those of longer bonds. Of the couplings, 1 is too small to tell from none, and taken as none. The fit has no separate term for 4 bonds within that reach, the shortest at 6.55 Å, so their couplings are either missing or taken in by others. The fit misses the energies by 0.54 meV per spin, where those energies span 20 meV per spin. So large a misfit could hide weak couplings that matter, so the results are rough.", "All of one atom's couplings add up to: Ru +23.3 meV. In such a sum each counts as positive where it favours this order. In the model, parallel spins lie 17 meV per spin above this order, with the structure held.", "In the model this order is stable against every small turn, so no spiral, canting or other order lies lower.", "The remaining notes are on the crystal's structure and ground state.", "The ground state's band edges weren't searched for again with spin–orbit coupling, so its gap with that may be too wide.", "Without a U, the gap in r²SCAN of a compound with moments on an open d shell can be several times too narrow."]}, "run_times": {"this_property": ["r²SCAN single point, 12 runs (36 atoms, spin-polarised): from 13 s (50 k-points) to 29 s (60 k-points) on 16 vCPUs (AMD EPYC), summing to 3.9 min.", "r²SCAN single point, 2 runs (18 atoms, 100 k-points, spin-polarised): 18 to 24 s each on 4 vCPUs (AMD EPYC).", "UppASD, classical Heisenberg Monte Carlo temperature scan with the model's ground state and spin waves (4 spins and 28 couplings per cell, supercells of some thousands of spins): 26 s on 16 vCPUs (AMD EPYC).", "Together these used 72 vCPU-minutes."]}}